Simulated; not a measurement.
{"formula": "SrAg2HfF8", "space_group": "Pmmm", "property": "relaxed structure and formation energy", "method": {"name": "r²SCAN", "program": "dft", "known_error": "On oxides and halides in our tests, it missed measured formation enthalpies by 0.07 eV per atom and volumes by 1% on average. Its competing phases and elements may have used any of our builds. Put on one zero, their energies agreed within 0.13 meV per atom in nine of ten, but about one magnetic run in fifty ended in another state."}, "notes": ["A learned potential took the relaxation's first steps, and DFT finished it. No distortion of lower symmetry was looked for, except any that an order of spins or orbitals brings, so the crystal may be unstable against one.", "The values with spin–orbit coupling rest on a further run, with no atom moved. All the others leave it out.", "The hull is built from a list of measured and predicted phases of these elements, in the same method. Most of those were relaxed by a learned potential and then loosely by DFT, which in a few left the potential's cell as it was.", "In our tests the cohesive energies of 22 transition metals missed by 0.4 eV per atom on average, and a compound carries its elements' errors in proportion.", "A label such as F1 counts that element's sites, in the structure's order.", "Our list of phases has no other structure of this formula, so none was compared.", "r²SCAN puts Cu's and Ag's filled d levels too high, so such a compound's gap is typically 1 to 2 eV too narrow, and can close."], "structure": {"cell": {"a": 3.805, "b": 5.875, "c": 7.804}, "sites": [["Ag", "2q", 0, 0, 0.2442], ["Sr", "1f", 0.5, 0.5, 0], ["Hf", "1h", 0.5, 0.5, 0.5], ["F", "2m", 0, 0.251, 0], ["F", "2n", 0, 0.3059, 0.5], ["F", "4v", 0.5, 0.2862, 0.2919]], "relaxed_in": "r²SCAN", "before_relaxation": {"source": "a calculated one from the Alexandria database", "space_group": "Pmmm", "cell": {"a": 3.848, "b": 5.995, "c": 7.918}, "sites": [["Ag", "2q", 0, 0, 0.2426], ["Sr", "1f", 0.5, 0.5, 0], ["Hf", "1h", 0.5, 0.5, 0.5], ["F", "2m", 0, 0.2534, 0], ["F", "2n", 0, 0.309, 0.5], ["F", "4v", 0.5, 0.2896, 0.294]]}}, "values": {"formation_energy_eV_per_atom": -3.104, "energy_above_hull_meV_per_atom": 74, "cohesive_energy_eV_per_atom": 4.85, "band_gap_eV": 2.9, "gap_is_direct": false, "least_direct_gap_eV": 2.94, "density_g_per_cm3": 6.03, "volume_Å3_per_atom": 14.54, "magnetic_order": "none", "formation_energy_with_spin_orbit_eV_per_atom": -3.1, "band_gap_with_spin_orbit_eV": 2.82, "least_direct_gap_with_spin_orbit_eV": 2.87, "dimensions_of_bonding": 3, "is_polar": false, "nearest_neighbours_Å": {"Hf–F": 2.05, "Sr–F": 2.4, "Ag–F": 2.41}, "neighbours": {"Ag": "8 F (2 at 2.41, 4 at 2.57 and 2 at 2.69 Å) [distorted AgF₈ cube]", "Sr": "8 F (4 at 2.40 and 4 at 2.60 Å) [SrF₈ cube]", "Hf": "8 F (4 at 2.05 and 4 at 2.22 Å) [HfF₈ cube]", "F1": "2 Sr at 2.40 Å and 2 Ag at 2.41 Å", "F2": "2 Hf at 2.22 Å (118° apart) and 2 Ag at 2.69 Å", "F3": "1 Hf at 2.05 Å, 2 Ag at 2.57 Å and 1 Sr at 2.60 Å"}, "shortest_distances_of_other_pairs_Å": {"Ag–Ag": 3.8, "Sr–Sr": 3.8, "Hf–Hf": 3.8, "Sr–Hf": 3.9, "Ag–Sr": 3.99}, "lowest_mixture_of_other_formulas": [{"formula": "Sr5Hf3F22", "space_group": "P2_12_12", "share_of_atoms": 0.5, "formation_energy_eV_per_atom": -4.206, "structure_is_by_analogy": true}, {"formula": "Ag2HfF6", "space_group": "C2/c", "share_of_atoms": 0.3, "formation_energy_eV_per_atom": -2.814, "structure_is_by_analogy": true}, {"formula": "AgF", "space_group": "P6_3/mmc", "share_of_atoms": 0.2, "formation_energy_eV_per_atom": -1.159, "structure_is_from": "our own calculations"}], "energy_above_that_mixture_meV_per_atom": 74}, "notes_on_the_results": {"notes": ["Through its 8 F, Ag shares edges with 4 Ag, 4 Sr and 4 Hf. Through its 8 F, Sr shares edges with 8 Ag, 2 Sr and 2 Hf. Through its 8 F, Hf shares edges with 8 Ag, 2 Sr and 2 Hf.", "The formation energy is relative to fcc Ag, fcc Sr (ferromagnetic in r²SCAN, unlike the real metal; the moments lower that metal by about 8 meV per Sr atom), hcp Hf and F₂ molecules.", "The AgF in the mixture lies 20 meV per atom below a measured form, which is in space group Fm-3m (COD 9008598).", "No moments survive from a start with parallel spins.", "The band gap is indirect, from the zone-boundary point k = (0.5, 0, 0.5) to Γ. The least direct gap lies at Γ. Here k is in the reciprocal axes of the conventional cell."]}, "run_times": {"relaxation_and_ground_state": ["The learned potential PET-MAD, first guess at the structure, which DFT may not use (12 atoms): 13 s on 4 vCPUs (AMD EPYC).", "r²SCAN single point, 3 runs (12 atoms): from 7 s (36 k-points) to 14 s (240 k-points) on 4 vCPUs (AMD EPYC), summing to 34 s.", "r²SCAN relaxation (12 atoms, 48 k-points, 5 steps): 18 s on 4 vCPUs (AMD EPYC).", "r²SCAN single point with band energies, 2 runs (12 atoms, 48 k-points): 8 s (bands at 8 k-points) and 16 s (bands at 88 k-points) on 4 vCPUs (AMD EPYC).", "r²SCAN+SOC single point with band energies (12 atoms, 36 k-points, bands at 14 k-points): 9 s on 16 vCPUs (AMD EPYC).", "Together these used 8.3 vCPU-minutes."]}}